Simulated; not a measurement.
{"guest": "S", "face": "hexagonal MoSi₂(10-11)", "about": "S in place of Mo, from the face inwards. That bears on whether it gathers at the face of a growing film of MoSi2, or is buried in it. The face was cut from the crystal with a = 4.61, c = 6.60 Å, with Si outermost.", "method": "Plane-wave PAW DFT in VASP 6.6.1, with its usual datasets at 450 eV. rev-vdW-DF2 made the structures, from the proposals of the learned potential PET-MAD. RPBE, BEEF-vdW and r²SCAN+rVV10 are single points on those, with all lengths scaled to each one's own lattice. The face is an ideal one, in a small cell with no other defect, and energies are electronic unless they say otherwise. The slab is Mo18Si40, 10.2 Å thick with its lowest 18 atoms held, in a cell of 0.71 nm² by 23.8 Å. Its k-mesh is 3×3 for structures and 4×4 shifted for energies, which are extrapolated from a Gaussian smearing of 0.2 eV, and have a dipole correction. The slab's runs have no spin, and each state was tested for a magnet from one start in rev-vdW-DF2. Against rev-vdW-DF2's, lengths are +0.5% in RPBE, +0.0% in BEEF-vdW, -0.5% in r²SCAN+rVV10. The guest is counted from H2S less H2, in the gas, and the atom that it replaces from solid Mo, which needn't be in equilibrium with this compound.", "search": "One Mo atom was replaced in each of 4 of its planes. At each site, PET-MAD relaxed 32 starts up to 1.5 Å off the site, and DFT the lowest one or two that stayed within 2.4 Å of it and left the other atoms on theirs. Any structure in which whole planes of the film had slid was set aside, even if lower, since these values are for the unfaulted film. The guest may be lower between the atoms, on top of the face, or where a neighbour has filled the site, none of which is sought here, and nor is any barrier.", "known_errors": ["Our check against measurements, mostly quoted ones, had only lone atoms in pure metals, with no halogen and only two on a lattice site. It added the interstitials' zero-point energies. For the deepest H's energy against the enthalpy of solution in the bulk, in 14 cases (H), rev-vdW-DF2 was off by a mean 0.11 eV (24% of their mean size), and by 21% in the changes between them, which met our mark. The first figure is 42% in RPBE, 52% in BEEF-vdW and 23% in r²SCAN+rVV10. For the face's state against the deepest, beside the enthalpy of segregation, in 15 cases (C, S, Si and H), rev-vdW-DF2 was off by a mean 0.29 eV (23% of their mean size), and by 56% in the changes between them, which missed our mark. The first figure is 25% in RPBE, 25% in BEEF-vdW and 30% in r²SCAN+rVV10. Those on a lattice site were off by 0.70 eV (50%) and 0.75 eV (79%), against measurements that we had marked beforehand as weak.", "In random samples, the differences between a case's states and tops moved by a mean 0.01 eV (1% of their mean size) and at most 0.10 eV, in 174 cases, with two more k-points each way in rev-vdW-DF2. Lone atoms' formation energies then moved by a mean 0.01 eV (1% of their mean size) and at most 0.14 eV, in 171 cases. The Bader charges' grid wasn't tested.", "Our DFT code, a second code with its own datasets, differed on the energies between states and tops by a mean 0.02 eV (1% of their mean size) and at most 0.14 eV, in 122 cases, and in r²SCAN+rVV10 by a mean 0.02 eV (1% of their mean size) and at most 0.15 eV, in 122 cases. It didn't repeat the formation energies.", "On lattice sites, a larger slab moved those differences in rev-vdW-DF2 by a mean 0.11 eV (13% of their mean size) and at most 0.53 eV, in 18 cases, and the formation energies by a mean 0.09 eV (5% of their mean size) and at most 0.59 eV, in 20 cases.", "Between the atoms, a larger slab moved those differences in rev-vdW-DF2 by a mean 0.08 eV (4% of their mean size) and at most 0.37 eV, in 9 cases, and the formation energies by a mean 0.05 eV (4% of their mean size) and at most 0.20 eV, in 9 cases.", "With three times the starts, on the same potential, 1 of 119 states and 1 of 15 tops were new or over 0.05 eV lower."], "sites": [{"site_under_the_outermost_atoms_Å": 1.2, "the_guest_lies": "beside or over the vacancy, rather than in it", "formation_energy_eV": {"rev-vdW-DF2": 0.7, "RPBE": 1.13, "BEEF-vdW": 0.86, "r²SCAN+rVV10": 0.83, "range": "0.43 eV, 49% of their mean size", "signs": "agree"}, "energy_over_that_at_4.6_Å_eV": {"rev-vdW-DF2": -3.0, "RPBE": -3.26, "BEEF-vdW": -3.36, "r²SCAN+rVV10": -3.52, "range": "0.52 eV, 16% of their mean size", "signs": "agree"}, "in_rev-vdW-DF2": {"move_off_the_site_Å": 2.19, "height_over_the_clean_face's_outermost_atoms_Å": 0.78, "nearest_neighbours_Å": {"Si": [2.18, 2.21]}, "bader_charge_e": -1.15, "largest_move_of_a_film_atom_Å": 0.92, "it_and_its_neighbours_Å": "S 0.00 0.00 0.78; Si 1.44 0.71 -0.69; Si -1.69 1.24 0.08"}}, {"site_under_the_outermost_atoms_Å": 1.7, "the_guest_lies": "beside or over the vacancy, rather than in it", "formation_energy_eV": {"rev-vdW-DF2": 1.15, "RPBE": 1.75, "BEEF-vdW": 1.51, "r²SCAN+rVV10": 1.46, "range": "0.60 eV, 41% of their mean size", "signs": "agree"}, "energy_over_that_at_4.6_Å_eV": {"rev-vdW-DF2": -2.55, "RPBE": -2.64, "BEEF-vdW": -2.71, "r²SCAN+rVV10": -2.89, "range": "0.34 eV, 13% of their mean size", "signs": "agree"}, "in_rev-vdW-DF2": {"move_off_the_site_Å": 2.36, "height_over_the_clean_face's_outermost_atoms_Å": 0.31, "nearest_neighbours_Å": {"Si": [2.14, 2.57]}, "bader_charge_e": -1.0, "largest_move_of_a_film_atom_Å": 0.93, "it_and_its_neighbours_Å": "S 0.00 0.00 0.31; Si -0.93 1.87 -0.19; Si 2.44 0.80 0.13"}}, {"site_under_the_outermost_atoms_Å": 2.4, "the_guest_lies": "beside or over the vacancy, rather than in it", "formation_energy_eV": {"rev-vdW-DF2": 3.37, "RPBE": 4.08, "BEEF-vdW": 3.88, "r²SCAN+rVV10": 3.97, "range": "0.71 eV, 19% of their mean size", "signs": "agree"}, "energy_over_that_at_4.6_Å_eV": {"rev-vdW-DF2": -0.33, "RPBE": -0.31, "BEEF-vdW": -0.34, "r²SCAN+rVV10": -0.38, "range": "0.07 eV, 21% of their mean size", "signs": "agree"}, "in_rev-vdW-DF2": {"move_off_the_site_Å": 0.84, "height_over_the_clean_face's_outermost_atoms_Å": -2.57, "nearest_neighbours_Å": {"Si": [2.18, 2.37, 2.4, 2.53], "Mo": [2.46]}, "bader_charge_e": -1.24, "largest_move_of_a_film_atom_Å": 0.33, "it_and_its_neighbours_Å": "S 0.00 0.00 -2.57; Si 0.86 -1.75 -3.53; Si 0.73 0.87 -4.65; Si 1.95 1.32 -2.11; Mo 1.72 -1.13 -1.22; Si -1.85 -1.06 -3.92"}}, {"site_under_the_outermost_atoms_Å": 4.6, "the_guest_lies": "beside or over the vacancy, rather than in it", "formation_energy_eV": {"rev-vdW-DF2": 3.7, "RPBE": 4.39, "BEEF-vdW": 4.22, "r²SCAN+rVV10": 4.35, "range": "0.69 eV, 17% of their mean size", "signs": "agree"}, "in_rev-vdW-DF2": {"move_off_the_site_Å": 0.92, "height_over_the_clean_face's_outermost_atoms_Å": -3.71, "nearest_neighbours_Å": {"Si": [2.28, 2.29, 2.37, 2.43, 2.74], "Mo": [2.54]}, "bader_charge_e": -1.27, "largest_move_of_a_film_atom_Å": 0.44, "it_and_its_neighbours_Å": "S 0.00 0.00 -3.71; Si 0.16 -2.24 -3.31; Si -1.23 -0.16 -1.79; Si 2.14 -0.34 -2.77; Si -2.22 -0.42 -4.59; Mo 0.69 1.57 -1.84; Si -1.20 2.44 -3.35"}}], "doubts": ["Some of these results are doubtful; see the notes after them."], "notes_on_the_results": {"doubts": ["The state at 1.7 Å isn't the lowest that was found. A structure with the guest over 2.4 Å from the site lies 0.22 eV lower, in rev-vdW-DF2 on the structures' mesh, and such structures weren't sought for themselves.", "The state at 2.4 Å isn't the lowest that was found. A structure with one of the film's atoms moved by over 1.5 Å lies 2.76 eV lower, in rev-vdW-DF2 on the structures' mesh, and such structures weren't sought for themselves."]}, "run_times": ["rev-vdW-DF2 single points on a crystal at several volumes in VASP, 2 runs (1 to 9 atoms): 353 to 502 s each on 16 vCPUs (AMD EPYC, Intel Xeon).", "RPBE single points on a crystal at several volumes in VASP, 2 runs (1 to 9 atoms): 25 to 166 s each on 16 vCPUs (AMD EPYC, Intel Xeon).", "BEEF-vdW single points on a crystal at several volumes in VASP, 2 runs (1 to 9 atoms): 420 to 733 s each on 16 vCPUs (AMD EPYC).", "r²SCAN+rVV10 single points on a crystal at several volumes in VASP, 2 runs (1 to 9 atoms): 94 to 584 s each on 16 vCPUs (AMD EPYC).", "a search with the learned potential PET-MAD, 5 runs (58 atoms): 46 to 128 s each on 16 vCPUs (AMD EPYC, Intel Xeon).", "rev-vdW-DF2 relaxation of a slab in VASP, with the learned potential PET-MAD choosing the steps, 10 runs (58 atoms): 481 to 2,362 s each on 16 vCPUs (AMD EPYC, Intel Xeon).", "rev-vdW-DF2 single point on a slab in VASP, with Bader's charges by critic2, 5 runs (58 atoms): 407 to 806 s each on 16 vCPUs (AMD EPYC).", "RPBE, BEEF-vdW and r²SCAN+rVV10 single points on a slab in VASP, 5 runs (58 atoms): 1,627 to 2,363 s each on 16 vCPUs (AMD EPYC, Intel Xeon).", "rev-vdW-DF2 test for spin in VASP, 5 runs (58 atoms): 1,044 to 1,365 s each on 16 vCPUs (AMD EPYC, Intel Xeon).", "rev-vdW-DF2 relaxation of a molecule, and its single points in four functionals, in VASP, 2 runs (2 to 3 atoms): 132 to 206 s each on 16 vCPUs (AMD EPYC)."]}